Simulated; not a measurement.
{"title": "The residual resistivity of CuAl (space group C2/m) with Cu on sites of Al, 3.0 for each 100 of all its sites, which is 6% of its Al sites", "composition, at.%": {"Al": 47.0, "Cu": 53.0}, "the perfect crystal": "CuAl (space group C2/m), C2/m (12)", "series": ["The residual resistivity of CuAl (space group C2/m) with Cu on sites of Al", "The residual resistivity of CuAl (space group C2/m) with defects, about 3 for each 100 of all the crystal's sites", "The residual resistivity of aluminides with the other element on sites of Al, about 3 for each 100 of all the crystal's sites"], "method": "The Kubo–Greenwood formula, summed by our own script on the levels and velocities of plane-wave PAW DFT in VASP 6.6.1, in r²SCAN, PBEsol and LDA, all on structures that PBEsol relaxed at 400 eV on 2×2×2 k-points. Each method has one self-consistent run on each cell, on 8 other inequivalent k-points, at 400 eV, with a Gaussian smearing of 0.1 eV and the PBE PAW datasets Al and Cu. The runs have no spin, and no moments were tried. A periodic cell conducts perfectly by itself, so each one's conductivity, as a mean over directions, was summed with an added scattering rate η of 0.1 to 0.5 eV (a Lorentzian's half width), and fitted to 1/(ρ + aη) + cη. The result is the cells' mean ρ, and the extrapolation is our own. The atoms are at rest, so it leaves out phonons, as well as grain boundaries, surfaces, spin–orbit coupling and localisation beyond the cell.", "structures found by": "Three supercells of different shapes each had 100 Al and 100 Cu sites. In each, 6 random Al atoms were replaced by Cu. Each cell was shaken and relaxed on the learned potential PET-MAD, and PBEsol then relaxed its atoms and its cell. The disorder is frozen in, and wasn't annealed. We didn't calculate whether the crystal would hold so much, or would hold it in this form, so a real film may instead have other defects, clusters or a second phase.", "our tests": "We compared about 680 of our results with about 3 defects for each 100 sites, in PBEsol, with the dilute limit by another method and program, which they needn't match exactly. In hosts with ample carriers, about 530 defects with no spin gave a median of 0.99 times that limit, with four fifths between 0.78 and 1.22 times, and all between 0.3 and 2.5. Another 70 weak scatterers, whose limit is under 5 µΩ·cm, gave 0.8 to 2.3 times, and 34 that were run with spin 0.2 to 1.9. In semimetals and other hosts with few carriers, 46 gave 0.1 to 3.3 times. That leaves out the cases that we call unresolved and ten whose guests lay in another place, and no larger amount was compared. The functionals share these errors, so their spread is no bound on them.", "lab check": "This method narrowly passed its lab check on crystals. r²SCAN (or PBEsol, for three with moments) was off by a factor of 1.32 on average, where our limit for passing is 1.35, against the measured residual resistivities of 21 crystals with 2 to 26% of vacancies or solutes. It gave 0.6 to 1.3 times the measured value, but 3.5 times for one nitride whose perfect crystal is unstable. It put in the right order all ten pairs that differ only in amount, and whose measured values differ by over 20%. None had interstitials or exchanged atoms, and none was of NiAl, TiN, Ru, Mo, Rh or Ir.", "doubts": ["The perfect crystal should give zero, but gives 1.0 µΩ·cm in r²SCAN, 1.1 µΩ·cm in PBEsol and 1.1 µΩ·cm in LDA, as the fit can take low transitions between a crystal's own bands for scattering. This value may be too high by about as much.", "Some of these results are doubtful; see the notes after them."], "the methods' range, as % of their mean": 8, "each element's rough share of the states at the Fermi level within the atoms' spheres, in r²SCAN, %": {"Al": 24, "Cu": 76}, "the first cell": {"vectors, Å": [[-1.815, 6.064, 11.096], [3.897, 12.182, -5.568], [-14.077, 2.046, -5.614]], "atoms, Å": [["Al", -8.08, 16.15, 2.78], ["Al", -9.99, 10.01, -8.6], ["Al", -4.0, 16.21, 2.96], ["Al", -9.52, 10.15, -5.66], ["Al", -4.56, 16.24, -0.01], ["Al", -4.06, 12.17, -2.8], ["Al", -7.96, 12.15, -2.97], ["Al", -0.08, 12.12, -2.59], ["Al", -0.65, 12.18, -5.54], ["Al", -8.11, 12.17, 2.76], ["Al", -11.73, 12.17, 2.56], ["Al", -4.0, 12.16, 2.96], ["Al", -9.52, 6.1, -5.54], ["Al", -4.66, 12.17, 0.01], ["Al", -1.96, 14.2, 2.75], ["Al", -5.95, 14.17, 2.49], ["Al", -12.07, 16.26, -2.6], ["Al", -3.56, 8.12, -5.52], ["Al", 1.44, 14.2, 0.02], ["Al", -8.07, 8.03, -3.08], ["Al", -0.05, 8.15, -2.57], ["Al", -7.44, 8.12, -0.07], ["Al", -2.46, 14.19, 5.57], ["Al", -8.06, 8.19, 2.77], ["Al", -11.83, 8.24, 2.52], ["Al", -4.0, 8.13, 2.95], ["Al", -11.33, 8.12, 5.45], ["Al", -4.54, 8.12, -0.11], ["Al", 2.12, 10.13, -2.98], ["Al", -2.07, 10.05, -3.05], ["Al", -8.19, 12.21, -8.19], ["Al", -1.44, 10.15, -0.08], ["Al", -10.67, 18.28, -0.07], ["Al", -1.95, 10.14, 2.74], ["Al", -5.96, 10.17, 2.48], ["Al", -12.08, 12.18, -2.63], ["Al", -5.36, 10.14, 5.46], ["Al", 1.46, 10.14, -0.03], ["Al", -4.04, 4.08, -2.81], ["Al", -8.04, 4.2, -3.07], ["Al", -1.91, 10.15, 8.52], ["Al", -7.43, 4.06, -0.08], ["Al", -2.47, 10.13, 5.57], ["Al", -10.05, 14.21, -2.82], ["Al", 0.07, 12.18, 2.53], ["Al", -6.09, 14.19, -2.58], ["Al", 0.65, 12.16, 5.49], ["Al", -6.65, 14.21, -5.58], ["Al", -13.91, 14.19, 2.68], ["Al", -2.06, 6.2, -3.04], ["Al", -1.43, 6.09, -0.07], ["Al", -10.55, 14.22, 0.07], ["Al", -4.05, 16.24, -2.83], ["Al", -8.01, 16.21, -3.04], ["Al", -3.99, 4.06, 2.98], ["Al", -7.44, 16.23, -0.07], ["Al", -4.56, 4.06, 0.01], ["Al", -1.96, 6.08, 2.76], ["Al", -5.93, 6.11, 2.52], ["Al", -12.02, 8.02, -2.6], ["Al", -5.35, 6.08, 5.49], ["Al", -12.62, 8.14, -5.61], ["Al", -1.97, 18.25, 2.75], ["Al", -5.93, 18.23, 2.5], ["Al", -1.89, 6.06, 8.57], ["Al", -3.55, 12.18, -5.62], ["Al", -2.46, 6.08, 5.58], ["Al", -10.04, 10.15, -2.82], ["Al", 0.09, 8.08, 2.54], ["Al", -6.05, 10.02, -2.56], ["Al", -13.42, 10.14, -0.11], ["Al", -6.66, 10.15, -5.53], ["Al", -13.92, 10.16, 2.71], ["Al", -3.83, 8.09, 8.09], ["Al", -1.44, 2.03, -0.05], ["Al", -10.55, 10.13, 0.06], ["Al", 1.93, 14.21, -2.8], ["Al", -2.02, 14.19, -3.03], ["Al", -12.0, 4.19, -2.59], ["Al", -1.44, 14.2, -0.06], ["Al", -12.62, 4.08, -5.58], ["Al", 0.06, 4.05, 2.52], ["Al", -6.01, 6.2, -2.56], ["Al", -13.43, 6.09, -0.1], ["Al", -8.47, 12.17, 5.56], ["Al", -13.9, 6.1, 2.7], ["Al", 0.09, 16.23, 2.6], ["Al", -10.01, 6.08, 2.92], ["Al", -10.54, 6.08, -0.16], ["Al", -10.03, 2.05, -2.83], ["Al", -10.07, 14.29, -8.63], ["Al", -6.1, 2.07, -2.59], ["Al", -9.54, 14.22, -5.65], ["Al", -8.46, 8.12, 5.56], ["Cu", -12.0, 16.22, -0.06], ["Cu", -9.8, 16.3, 1.18], ["Cu", -4.29, 10.14, -6.91], ["Cu", -11.87, 10.18, -6.95], ["Cu", -2.19, 16.23, 1.25], ["Cu", -7.41, 12.18, 0.0], ["Cu", -8.09, 12.19, -5.59], ["Cu", -5.92, 12.19, -4.29], ["Cu", -2.18, 12.18, -1.35], ["Cu", -9.83, 12.18, -1.36], ["Cu", 1.7, 12.2, -4.3], ["Cu", -12.0, 12.17, -0.06], ["Cu", -9.77, 12.17, 1.12], ["Cu", -6.11, 12.18, 4.18], ["Cu", -11.87, 6.11, -6.92], ["Cu", -2.2, 12.17, 1.23], ["Cu", -6.0, 14.23, -0.04], ["Cu", -3.83, 14.19, 1.28], ["Cu", -0.1, 14.2, 4.23], ["Cu", -7.7, 14.18, 4.24], ["Cu", -10.29, 16.24, -4.34], ["Cu", -4.04, 8.12, -2.81], ["Cu", -8.09, 8.13, -5.63], ["Cu", -5.93, 8.12, -4.28], ["Cu", -2.16, 8.12, -1.33], ["Cu", -9.79, 8.14, -1.34], ["Cu", -0.11, 14.16, 6.8], ["Cu", -11.99, 8.11, -0.05], ["Cu", -9.81, 8.04, 1.2], ["Cu", -6.1, 8.11, 4.19], ["Cu", -13.69, 8.11, 4.2], ["Cu", -2.19, 8.11, 1.25], ["Cu", -2.11, 10.15, -5.59], ["Cu", 0.07, 10.15, -4.26], ["Cu", -10.26, 12.19, -6.93], ["Cu", -3.79, 10.17, -1.3], ["Cu", -8.19, 18.26, 1.22], ["Cu", -5.99, 10.12, -0.04], ["Cu", -3.83, 10.13, 1.28], ["Cu", -0.09, 10.13, 4.22], ["Cu", -7.7, 10.16, 4.24], ["Cu", -10.27, 12.19, -4.33], ["Cu", -9.9, 10.14, 5.47], ["Cu", -7.74, 10.14, 6.84], ["Cu", -2.17, 4.06, -1.34], ["Cu", -9.77, 4.04, -1.33], ["Cu", -0.09, 10.12, 6.83], ["Cu", 0.01, 12.17, -0.04], ["Cu", -11.91, 14.21, -4.32], ["Cu", -8.18, 14.19, -1.34], ["Cu", -1.72, 12.16, 4.25], ["Cu", -4.3, 14.21, -4.31], ["Cu", -9.99, 14.18, 2.85], ["Cu", -3.92, 12.17, 5.51], ["Cu", -1.75, 12.15, 6.86], ["Cu", -10.25, 8.1, -6.9], ["Cu", -3.78, 6.07, -1.3], ["Cu", -8.18, 14.21, 1.21], ["Cu", -8.09, 16.24, -5.61], ["Cu", -9.83, 4.07, 1.27], ["Cu", -2.18, 16.24, -1.35], ["Cu", -9.81, 16.24, -1.35], ["Cu", -2.2, 4.06, 1.25], ["Cu", -5.99, 6.09, -0.02], ["Cu", -3.83, 6.1, 1.29], ["Cu", -0.07, 6.07, 4.22], ["Cu", -7.72, 6.09, 4.22], ["Cu", -10.29, 8.15, -4.34], ["Cu", -9.9, 6.08, 5.51], ["Cu", -7.73, 6.08, 6.84], ["Cu", -0.1, 18.25, 4.22], ["Cu", -5.92, 12.17, -6.89], ["Cu", -14.17, 8.12, 1.23], ["Cu", 0.01, 8.12, -0.03], ["Cu", -11.9, 10.16, -4.32], ["Cu", -8.17, 10.17, -1.34], ["Cu", -1.71, 8.1, 4.25], ["Cu", -4.32, 10.17, -4.31], ["Cu", -9.99, 10.14, 2.85], ["Cu", -3.91, 8.11, 5.52], ["Cu", -1.73, 8.1, 6.86], ["Cu", -12.07, 10.17, 4.2], ["Cu", -3.81, 2.03, -1.3], ["Cu", -8.18, 10.14, 1.22], ["Cu", -2.1, 14.21, -5.59], ["Cu", -3.83, 2.04, 1.3], ["Cu", -10.25, 16.25, -6.96], ["Cu", -3.81, 14.2, -1.31], ["Cu", -10.28, 4.06, -4.33], ["Cu", -10.03, 6.1, -2.83], ["Cu", 0.0, 4.06, -0.02], ["Cu", -11.9, 6.1, -4.33], ["Cu", -8.15, 6.1, -1.34], ["Cu", -1.71, 4.05, 4.27], ["Cu", -4.3, 6.08, -4.32], ["Cu", 0.64, 16.22, 5.52], ["Cu", -0.01, 16.23, -0.01], ["Cu", -1.74, 4.05, 6.87], ["Cu", -8.17, 18.27, -1.36], ["Cu", -1.73, 16.22, 4.26], ["Cu", -8.18, 6.09, 1.25], ["Cu", -0.01, 0.03, 0.01], ["Cu", -11.89, 2.04, -4.31], ["Cu", -4.27, 14.2, -6.91], ["Cu", 2.2, 12.16, -1.33], ["Cu", -6.1, 8.11, 6.8]]}, "notes_on_the_results": {"doubts": ["In PBEsol and LDA a higher range of η moves the value by over 20%."]}, "run_times": ["relaxations with the learned potential PET-MAD, and not DFT, 4 runs (200 atoms): 27 to 31 s each on 4 vCPUs (Intel Xeon).", "PBEsol relaxation, in VASP, 4 runs (200 atoms): 1,139 to 3,317 s each on 32 vCPUs (AMD EPYC).", "r²SCAN single point with optical matrix elements, in VASP, 6 runs (200 atoms): 2,414 to 3,917 s each on 32 vCPUs (AMD EPYC, Intel Xeon).", "PBEsol single point with optical matrix elements, in VASP, 6 runs (200 atoms): 1,475 to 2,341 s each on 32 vCPUs (AMD EPYC, Intel Xeon).", "LDA single point with optical matrix elements, in VASP, 6 runs (200 atoms): 1,217 to 2,407 s each on 32 vCPUs (AMD EPYC, Intel Xeon)."]}